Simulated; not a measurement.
{"material": "amorphous SiO₂/largely crystalline HfO₂ with an oxide layer of 50% Ag and 50% Y, at 10.9×10¹⁴ cations/cm²", "family": "thinner and thicker dipole layers between amorphous silica and largely crystalline hafnia", "design": {"dopant": "Ag", "codopant": "Y", "share": 50, "cations": 12}, "added_cations_1e14_per_cm2": {"Ag": 5.44, "Y": 5.44}, "method": "Learned potentials made this structure. NEP89 quenched the two films, and PET-MAD relaxed them, and then, with every mass set to 25 u, melted the middle of the stack at 5000 K, held it at 3200 K for 4.5 ps, cooled it to 1400 K in 9 ps and then to 100 K, and relaxed it. r²SCAN at 500 eV (PAW, Γ point, dipole correction) then relaxed it for up to 12 steps, towards 0.12 eV/Å. Atoms tagged 0 stayed where the potentials put them, and those tagged 2 moved as one body. The undoped stacks' and crystalline oxides' values were calculated beforehand in the DFT code, with the same PAW files. A threshold shift is the vacuum step of a blank, which is the same stack with a layer of HfO₂, less this stack's. The blank's layer has as many cations as this one. What HSE06 adds to the blank is taken from a blank with eight. No cell was tested for whether bonds still join the silica to the hafnia.", "check_against_measurements": "At this dose the method failed its check. With La, Al and Y, mean shifts from the blank were 0.37 V off, where predicting no shift gives 0.29, though the three came out in the measured order. From the stack with no layer, which wasn't the check's zero, they were 0.20 V off. The measured values were interpolated or scaled from other doses, and the other elements and quantities are unchecked at this one. No measured shift was compared for Ag. Measured with Y alone, in other stacks: −0.14 V for 0.1 nm of its oxide, and −0.22 V for 0.7 nm (Zheng et al., IEEE Transactions on Electron Devices, 2022).", "limits": "There is no silicon channel, gate metal or fixed charge, and the layer was put at the interface by hand. The potentials have no explicit long-range electrostatics. PET-MAD's energies favour large dipoles more than r²SCAN's do, so it probably exaggerates differences between layers. The slab's free faces can set its gap. The melt's height is fixed by an assumed volume for each oxide, which the added thickness mostly repeats.", "note": "This is one small glass. Its step scatters from glass to glass by 0.6 to 1.2 V, depending on the layer, so only the mean of many is a prediction. A state's shares are as the DFT code divides it among the atoms, and another division would give other shares.", "zero_of_the_shifts": "The blank only adds HfO₂ to HfO₂, which should shift nothing, yet its vacuum step lies 0.41 ± 0.05 V from that of the stack with no layer, for an unknown cause. So the zero of these shifts is unsure by about that much, and those from the blank were mostly more negative than the measured ones.", "threshold_shift_of_all_cells_V": {"mean": -1.019, "standard_error": 0.088, "cells": 117, "mean_from_the_stack_with_no_layer": -0.579}, "r2SCAN": {"vacuum_step_hafnia_less_silica_eV": 2.116, "slab_gap_eV": 1.184, "highest_filled_state_shares": {"O": 0.52, "Si": 0.0, "Hf": 0.02, "Ag": 0.45, "Y": 0.01}, "lowest_empty_state_shares": {"O": 0.56, "Si": 0.16, "Hf": 0.0, "Ag": 0.27, "Y": 0.0}, "threshold_shift_V": -3.402, "largest_force_left_eV_per_angstrom": 1.753, "dopants": {"Ag": {"effective_coordination_number": 3.0, "oxygen_bond_angstrom": 2.258, "share_of_its_oxygens_on_Si": 0.6, "share_of_its_oxygens_on_Hf": 0.33}, "Y": {"effective_coordination_number": 5.15, "oxygen_bond_angstrom": 2.242, "share_of_its_oxygens_on_Si": 0.12, "share_of_its_oxygens_on_Hf": 0.81}}, "Si_O_Si_bridges": 46, "oxygens_on_one_Si": 4, "O_O_bonds": 0}, "structure_from_the_learned_potentials": {"cell_angstrom": [10.5, 10.5, 30.0], "elements": "O O Si Si Si Si O Si O O O Si O O O O O O O O Si Si Si Si O O O O O O O Si O O O O O O Si O Si O O O Si Si Si Si O O Si Si Si O O O Si O O O O O O Si Si Si O O O O O O Hf O O O Hf O Hf O O Hf Hf O Hf O O O O Hf O Hf Hf O O O O O O O O O O O O O O O O Hf O O Hf Hf O Hf O O O O Hf Hf Hf O Hf Hf Hf Hf O O O O O O Hf O O O O Hf Hf O O Hf O O Ag O Y Ag O O Y Ag Y Ag Y Y O O Ag O Ag Y O O O O", "tags": "010000111110011101010010010000100010011011011011111011111011000100110000112111222221222122211122112221212111111212222112121212211211222112112121111111111111111111111111", "positions_angstrom": [[1.488, 1.186, 6.921], [3.494, 1.445, 9.935], [5.208, 3.607, 6.265], [2.001, 6.512, 8.486], [0.108, 1.765, 7.616], [2.524, 10.424, 6.695], [9.484, 5.446, 14.35], [6.608, 0.534, 12.33], [3.783, 3.581, 11.632], [2.377, 1.45, 12.379], [6.774, 2.153, 12.107], [10.142, 4.735, 7.915], [2.964, 9.984, 8.214], [9.36, 8.808, 10.529], [4.694, 9.491, 10.095], [4.952, 0.357, 12.257], [0.076, 7.246, 5.122], [9.848, 9.081, 13.203], [6.92, 10.474, 6.134], [7.079, 10.343, 13.667], [5.449, 0.636, 6.468], [6.545, 5.991, 6.407], [4.165, 5.13, 11.378], [3.738, 6.014, 6.13], [5.057, 3.62, 7.882], [6.752, 3.948, 10.034], [7.717, 6.801, 5.651], [5.443, 2.107, 5.788], [2.614, 6.814, 5.298], [1.752, 9.341, 5.763], [2.38, 7.314, 9.797], [5.653, 4.68, 8.945], [9.348, 0.839, 7.106], [1.266, 7.563, 7.49], [6.976, 7.813, 10.616], [9.539, 5.99, 7.095], [3.376, 6.123, 7.715], [2.927, 8.9, 11.894], [8.484, 5.811, 13.214], [9.103, 8.836, 6.236], [4.431, 9.456, 11.7], [0.02, 1.71, 9.221], [10.342, 3.314, 7.135], [9.108, 2.724, 11.255], [7.548, 3.364, 11.391], [9.23, 7.217, 6.051], [2.769, 2.368, 11.13], [6.319, 7.184, 12.048], [4.416, 5.247, 9.784], [9.527, 4.21, 9.351], [10.326, 2.985, 10.206], [4.172, 0.146, 9.093], [2.341, 7.462, 11.39], [7.21, 6.913, 13.401], [9.122, 6.651, 11.95], [0.849, 7.506, 11.835], [9.876, 8.104, 11.938], [7.96, 9.428, 8.331], [1.345, 3.205, 10.73], [7.256, 10.413, 10.894], [6.523, 4.466, 5.839], [3.907, 4.44, 5.702], [3.986, 0.092, 5.948], [7.851, 9.195, 10.012], [1.427, 7.761, 5.873], [8.323, 10.082, 6.904], [7.803, 4.519, 12.479], [3.046, 6.131, 11.969], [5.176, 6.732, 5.94], [1.083, 5.178, 8.526], [6.45, 5.825, 8.057], [5.37, 0.556, 8.087], [7.503, 1.907, 20.728], [7.617, 3.268, 19.118], [7.529, 4.309, 23.056], [5.756, 5.752, 21.197], [0.342, 1.383, 17.179], [9.253, 5.678, 21.186], [7.53, 8.09, 24.435], [0.535, 6.843, 22.854], [4.03, 4.314, 23.066], [5.78, 5.425, 23.339], [4.028, 8.092, 24.441], [1.009, 7.407, 16.322], [5.78, 0.181, 23.348], [0.53, 4.314, 23.065], [9.279, 1.544, 24.828], [5.773, 0.488, 21.159], [2.279, 1.548, 24.835], [4.029, 2.844, 24.459], [5.78, 1.546, 24.826], [0.49, 7.079, 20.786], [7.475, 7.155, 20.735], [2.218, 3.013, 20.873], [2.28, 9.241, 24.872], [2.28, 3.993, 24.878], [5.761, 9.996, 16.804], [0.511, 5.746, 19.304], [9.276, 3.989, 24.877], [0.532, 9.568, 23.055], [4.022, 1.595, 22.872], [1.557, 0.065, 16.431], [2.278, 6.798, 24.819], [3.939, 3.242, 19.085], [7.528, 1.591, 22.87], [3.432, 8.387, 18.66], [9.34, 3.003, 20.944], [9.599, 9.92, 17.52], [7.675, 5.926, 19.141], [2.946, 7.093, 17.152], [5.66, 8.195, 20.595], [4.018, 6.844, 22.855], [9.278, 9.769, 19.567], [0.532, 8.091, 24.44], [5.782, 9.237, 24.867], [2.28, 0.187, 23.353], [7.53, 9.564, 23.049], [7.74, 8.47, 19.03], [8.264, 8.064, 15.879], [4.028, 9.568, 23.056], [2.183, 9.7, 19.626], [0.53, 2.844, 24.46], [4.022, 1.867, 20.694], [9.281, 6.794, 24.807], [0.538, 1.928, 20.766], [9.28, 5.424, 23.339], [2.279, 5.431, 23.344], [3.986, 7.07, 20.715], [7.656, 0.581, 19.225], [5.783, 3.99, 24.878], [5.757, 2.965, 20.941], [2.223, 0.461, 21.255], [5.778, 6.797, 24.806], [0.531, 1.596, 22.873], [7.53, 2.842, 24.456], [2.33, 5.663, 21.135], [9.346, 0.48, 21.226], [9.278, 9.234, 24.865], [3.94, 5.912, 19.056], [9.277, 4.434, 19.408], [9.281, 0.181, 23.348], [0.611, 0.584, 19.202], [7.528, 6.837, 22.852], [2.306, 4.473, 19.308], [0.47, 8.473, 19.233], [9.538, 1.039, 15.62], [8.347, 6.16, 9.726], [3.822, 0.445, 19.24], [10.229, 9.252, 15.554], [7.622, 0.603, 16.582], [1.003, 2.912, 16.017], [5.296, 8.334, 12.52], [5.8, 9.826, 19.124], [0.788, 0.079, 12.663], [6.268, 8.64, 15.208], [3.662, 10.396, 16.587], [8.993, 7.199, 17.688], [0.466, 5.03, 16.043], [4.376, 7.49, 15.896], [2.306, 8.247, 21.036], [9.407, 2.071, 13.759], [5.563, 5.762, 11.902], [1.781, 2.233, 14.256], [5.78, 4.46, 19.388], [9.366, 5.063, 17.37], [0.476, 3.116, 18.837], [2.326, 5.176, 17.263], [9.237, 8.228, 21.029]]}, "structure_after_r2SCAN": {"cell_angstrom": [10.5, 10.5, 30.0], "elements": "O O Si Si Si Si O Si O O O Si O O O O O O O O Si Si Si Si O O O O O O O Si O O O O O O Si O Si O O O Si Si Si Si O O Si Si Si O O O Si O O O O O O Si Si Si O O O O O O Hf O O O Hf O Hf O O Hf Hf O Hf O O O O Hf O Hf Hf O O O O O O O O O O O O O O O O Hf O O Hf Hf O Hf O O O O Hf Hf Hf O Hf Hf Hf Hf O O O O O O Hf O O O O Hf Hf O O Hf O O Ag O Y Ag O O Y Ag Y Ag Y Y O O Ag O Ag Y O O O O", "tags": "010000111110011101010010010000100010011011011011111011111011000100110000112111222221222122211122112221212111111212222112121212211211222112112121111111111111111111111111", "positions_angstrom": [[1.488, 1.186, 6.921], [3.511, 1.482, 9.875], [5.208, 3.607, 6.265], [2.001, 6.512, 8.486], [0.108, 1.765, 7.616], [2.524, 10.424, 6.695], [9.61, 5.474, 14.062], [6.597, 0.652, 12.235], [3.78, 3.616, 11.592], [2.357, 1.429, 12.289], [6.71, 2.269, 12.045], [10.142, 4.735, 7.915], [2.964, 9.984, 8.214], [9.386, 8.945, 10.455], [4.68, 9.498, 10.091], [4.95, 0.437, 12.186], [0.076, 7.246, 5.122], [9.79, 9.198, 13.107], [6.92, 10.474, 6.134], [7.136, 10.459, 13.531], [5.449, 0.636, 6.468], [6.545, 5.991, 6.407], [4.162, 5.171, 11.368], [3.738, 6.014, 6.13], [5.057, 3.62, 7.882], [6.765, 3.969, 9.956], [7.717, 6.801, 5.651], [5.443, 2.107, 5.788], [2.614, 6.814, 5.298], [1.752, 9.341, 5.763], [2.364, 7.32, 9.794], [5.653, 4.68, 8.945], [9.348, 0.839, 7.106], [1.266, 7.563, 7.49], [6.976, 7.909, 10.602], [9.539, 5.99, 7.095], [3.376, 6.123, 7.715], [2.932, 8.943, 11.88], [8.53, 5.922, 13.017], [9.103, 8.836, 6.236], [4.422, 9.514, 11.704], [0.037, 1.716, 9.207], [10.342, 3.314, 7.135], [9.066, 2.696, 11.136], [7.568, 3.39, 11.311], [9.23, 7.217, 6.051], [2.776, 2.38, 11.098], [6.316, 7.267, 12.029], [4.423, 5.273, 9.77], [9.525, 4.234, 9.334], [10.327, 2.998, 10.182], [4.172, 0.146, 9.093], [2.34, 7.516, 11.396], [7.271, 6.971, 13.323], [9.132, 6.789, 11.772], [0.85, 7.591, 11.832], [9.9, 8.246, 11.864], [7.96, 9.428, 8.331], [1.348, 3.239, 10.681], [7.239, 10.537, 10.795], [6.523, 4.466, 5.839], [3.907, 4.44, 5.702], [3.986, 0.092, 5.948], [7.85, 9.274, 10.006], [1.427, 7.761, 5.873], [8.323, 10.082, 6.904], [7.847, 4.641, 12.271], [3.028, 6.16, 11.958], [5.176, 6.732, 5.94], [1.083, 5.178, 8.526], [6.45, 5.825, 8.057], [5.37, 0.556, 8.087], [7.454, 2.589, 20.368], [7.589, 3.954, 18.776], [7.493, 5.027, 22.676], [5.717, 6.487, 20.82], [0.414, 1.821, 16.814], [9.272, 6.381, 20.811], [7.494, 8.808, 24.055], [0.498, 7.561, 22.474], [3.994, 5.032, 22.686], [5.744, 6.143, 22.959], [3.992, 8.81, 24.061], [1.205, 7.866, 15.982], [5.744, 0.899, 22.968], [0.494, 5.032, 22.685], [9.243, 2.262, 24.448], [5.741, 1.195, 20.76], [2.242, 2.266, 24.455], [3.993, 3.562, 24.079], [5.744, 2.264, 24.446], [0.47, 7.814, 20.401], [7.412, 7.872, 20.379], [2.215, 3.709, 20.606], [2.244, 9.959, 24.492], [2.243, 4.711, 24.498], [5.9, 10.611, 16.403], [0.434, 6.546, 18.83], [9.24, 4.707, 24.497], [0.496, 10.286, 22.676], [3.986, 2.313, 22.492], [1.751, 0.476, 16.461], [2.242, 7.516, 24.439], [3.905, 3.953, 18.782], [7.492, 2.309, 22.49], [3.467, 9.094, 18.246], [9.297, 3.671, 20.626], [9.543, 10.774, 17.073], [7.645, 6.591, 18.832], [3.133, 7.586, 16.921], [5.626, 8.929, 20.222], [3.982, 7.562, 22.475], [9.21, 10.488, 19.186], [0.495, 8.809, 24.06], [5.746, 9.955, 24.487], [2.244, 0.905, 22.973], [7.494, 10.282, 22.669], [7.712, 9.156, 18.619], [8.526, 8.468, 15.668], [3.992, 10.286, 22.676], [2.163, 10.421, 19.142], [0.493, 3.562, 24.08], [4.009, 2.552, 20.341], [9.245, 7.512, 24.427], [0.527, 2.624, 20.436], [9.244, 6.142, 22.959], [2.243, 6.149, 22.964], [3.965, 7.81, 20.373], [7.619, 1.285, 18.829], [5.747, 4.708, 24.498], [5.732, 3.678, 20.594], [2.178, 1.143, 20.831], [5.742, 7.515, 24.426], [0.495, 2.314, 22.493], [7.493, 3.56, 24.076], [2.262, 6.401, 20.744], [9.313, 1.162, 20.837], [9.242, 9.952, 24.485], [3.947, 6.634, 18.713], [9.244, 5.067, 19.126], [9.245, 0.899, 22.968], [0.549, 1.305, 18.836], [7.492, 7.555, 22.472], [2.266, 5.115, 19.05], [0.39, 9.196, 18.766], [10.042, 1.259, 14.831], [8.328, 6.237, 9.661], [3.804, 1.163, 18.831], [10.392, 9.563, 15.316], [7.812, 1.27, 16.023], [1.073, 3.441, 15.764], [5.315, 8.417, 12.51], [5.783, 10.529, 18.733], [0.195, 0.806, 12.764], [6.454, 8.986, 15.15], [3.852, 11.07, 16.143], [9.119, 7.715, 17.571], [0.575, 5.566, 15.956], [4.635, 7.828, 15.724], [2.261, 8.976, 20.575], [9.637, 3.372, 14.165], [5.552, 5.848, 11.867], [2.078, 2.417, 14.208], [5.758, 5.159, 19.04], [9.303, 5.603, 17.048], [0.52, 3.899, 18.615], [2.443, 5.677, 17.004], [9.203, 8.929, 20.614]]}, "run_times": ["melt and quench of 2 cells with the learned potential PET-MAD, 64 runs (168 atoms): 2,908 to 5,626 s each on 4 vCPUs (AMD EPYC, Intel Xeon).", "r²SCAN relaxation, 120 runs (168 atoms): 112 to 866 s each on 16 vCPUs (AMD EPYC, Intel Xeon).", "HSE06 single point, 4 runs (168 atoms): 666 to 1,757 s each on 16 vCPUs (AMD EPYC, Intel Xeon)."]}